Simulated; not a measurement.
{"conductor": "Al3Sc (L12)", "boundary": "Σ5 (210)[001] symmetric tilt boundary", "disorientation_deg": 36.9, "guest": "Si in place of Sc", "series": ["The resistance that guests add to the Σ5 (210)[001] symmetric tilt boundary of Al3Sc (L12)", "The resistance that Si adds to conductors' grain boundaries"], "method": "Landauer transmission at zero bias between two semi-infinite perfect crystals, from plane-wave PAW DFT in our DFT code, in r²SCAN, PBEsol and LAK (the meta-GGA of Lebeda, Aschebrock and Kümmel), all on one structure. The junction's potential comes from a slab of 106 atoms, with about 15 Å or more of each crystal, k-points that span 38 Å or more, a Gaussian smearing of 0.1 eV and no search for lower electronic states. Each crystal's potential comes from a bulk run of its own. The plane waves fade out smoothly around 330 eV in r²SCAN, 300 eV in PBEsol and 570 eV in LAK. The conductance per area, G, is averaged over the electrons' energies at 300 K, with the atoms at rest, and is summed over 1,041 inequivalent k-points in r²SCAN, which the program refined. With G₁ and G₂ the perfect crystals' ballistic conductances, the specific resistance is 1/G − (1/G₁ + 1/G₂)/2, a formula that takes the arriving electrons' directions to be randomised. 1 fΩ m² is 10⁻¹⁵ Ω m². Those sizes and methods are of the cell with 2.68 guests per nm². The clean boundary has the same cutoffs, in its own repeat.", "structure_found_by": "The clean boundary is flat, ordered and at 0 K. 1,721 trials on interatomic potentials, ranked by the learned potential PET-MAD, proposed its forms, at the crystal's own composition. r²SCAN relaxed the best in a periodic bicrystal, whose boundaries are about 13 Å apart, and this is the lowest that ended soundly, or the simplest that ties with it. It was then set between two perfect crystals at r²SCAN's lattice, which were held at the offset of that bicrystal's grains, and r²SCAN relaxed the 20 Å between them again, in a slab with about 7 Å or more of each. At 0.89 guests per nm², a learned potential proposed the guest's sites, r²SCAN relaxed 3 of them, and the lowest sound one was taken. Each denser cell starts from that site in a smaller repeat, with no new search, so it needn't be the lowest form at its coverage, and whether it would form wasn't calculated. Every cell was relaxed as a bicrystal with guests at one of its two boundaries, whose grains could part and slide, and then between perfect crystals as the clean one was. The guests are an ordered array, and not a random one. The dilute guest had no moment over 0.1 μB, so no cell has spin.", "tests": "On 15 ordered grain boundaries in 11 conductors, 25 Å of each crystal in the slab changed the resistance by at most 0.5%. Relaxing a region about 10 Å thicker around each of those boundaries changed its resistance by at most 2%. As a second code, SIESTA with TBtrans repeated 200 of our smaller ordered boundaries in PBEsol, on the same structures and by the same formula. Of those, 95 had a guest, and 183 were drawn at random. It gave no result on 2 more. Our DFT code's whole resistance differed from SIESTA's by a median 1.3%, and by at most 20%. In seven null tests, in which the guest was the host's own atom in a shaken supercell, the resistance came within 1.5% of the clean boundary's, and our margin for a real change is twice that. Without the refined run, what the guests add in the main method moved by a median 0.2% of the clean boundary's resistance, and by at most 3%, in 51 cells of 19 cases. A null test at copper's coherent twin was then 3.6% off, so without that run the margin is 7% at a boundary that reflects under a tenth.", "lab_check": "We found no usable measurement of what a known amount of an impurity adds to a boundary's resistance. On elemental metals' clean boundaries this method missed its lab check, as in earlier studies, since real polycrystals resisted up to several times as much.", "the_dilute_site": {"about": "In r²SCAN, PBEsol and RPBE, on r²SCAN's structures, scaled to each method's lattice, at a fixed length and at 0 K. A negative energy favours the boundary over the guest's lowest such site in the bulk. In 20 tests, twice the area moved such an energy by about 0.04 eV on average (3 to 6% of the mean size), and by 0.2 eV at most. The lab check above isn't of these energies.", "sort": "in place of Sc", "distance_from_the_boundary's_plane_A": 1.15, "segregation_energy_eV": {"r²SCAN": -1.31, "PBEsol": -1.07, "RPBE": -1.05}}, "by_coverage": [{"guests_per_nm2": 0.89, "guests'_spacing_along_their_rows_and_between_those_A": [9.1, 12.3], "doubts": ["Some of these results are doubtful; see the notes after them."], "results": {"r²SCAN": {"specific_resistance_fOhm_m2": 1.84, "conductance_per_fOhm_m2": 0.2795, "perfect_crystal's_ballistic_conductance_per_fOhm_m2": 0.576, "percent_of_channels_reflected": 51.5, "program's_estimate_of_the_k_sum's_error_in_the_conductance_percent": 0.9}, "PBEsol": {"specific_resistance_fOhm_m2": 1.78, "conductance_per_fOhm_m2": 0.2847, "perfect_crystal's_ballistic_conductance_per_fOhm_m2": 0.579, "percent_of_channels_reflected": 50.8, "program's_estimate_of_the_k_sum's_error_in_the_conductance_percent": 0.9}, "LAK": {"specific_resistance_fOhm_m2": 1.87, "conductance_per_fOhm_m2": 0.2771, "perfect_crystal's_ballistic_conductance_per_fOhm_m2": 0.574, "percent_of_channels_reflected": 51.8, "program's_estimate_of_the_k_sum's_error_in_the_conductance_percent": 0.9}}, "clean_boundary's_specific_resistance_fOhm_m2": {"r²SCAN": 1.54, "PBEsol": 1.48, "LAK": 1.56}, "added_resistance_fOhm_m2": {"r²SCAN": 0.31, "PBEsol": 0.31, "LAK": 0.31}, "added_as_percent_of_the_clean": {"r²SCAN": 20, "PBEsol": 21, "LAK": 20}, "agreement": "All 3 methods with a value have it raise the resistance, by 20% to 21%.", "in_r²SCAN": {"guest's_neighbours_within_1.25_times_its_shortest_bonds_A": {"Al": [2.56, 2.56, 2.57, 2.57, 2.6, 2.6], "Sc": [2.77, 2.78]}, "widening_over_the_clean_boundary_A": 0.03, "grains'_slide_from_the_start_A": 0.03, "largest_change_in_a_distance_under_3.5_A_from_the_start_A": 0.07, "guest's_Bader_charge_e": "left out, as the program doubted its basins"}, "notes_on_the_results": {"doubts": ["In r²SCAN and PBEsol and LAK this cell or the clean one lacks the second, refined self-consistent run, so their difference is less sure."]}}, {"guests_per_nm2": 2.68, "guests'_spacing_along_their_rows_and_between_those_A": [4.1, 9.1], "doubts": ["Some of these results are doubtful; see the notes after them."], "results": {"r²SCAN": {"specific_resistance_fOhm_m2": 1.95, "conductance_per_fOhm_m2": 0.2711, "perfect_crystal's_ballistic_conductance_per_fOhm_m2": 0.576, "percent_of_channels_reflected": 53.0, "program's_estimate_of_the_k_sum's_error_in_the_conductance_percent": 0.6}, "PBEsol": {"specific_resistance_fOhm_m2": 1.91, "conductance_per_fOhm_m2": 0.2752, "perfect_crystal's_ballistic_conductance_per_fOhm_m2": 0.579, "percent_of_channels_reflected": 52.4, "program's_estimate_of_the_k_sum's_error_in_the_conductance_percent": 0.6}, "LAK": {"specific_resistance_fOhm_m2": 1.98, "conductance_per_fOhm_m2": 0.2683, "perfect_crystal's_ballistic_conductance_per_fOhm_m2": 0.574, "percent_of_channels_reflected": 53.3, "program's_estimate_of_the_k_sum's_error_in_the_conductance_percent": 0.6}}, "clean_boundary's_specific_resistance_fOhm_m2": {"r²SCAN": 1.54, "PBEsol": 1.48, "LAK": 1.56}, "added_resistance_fOhm_m2": {"r²SCAN": 0.42, "PBEsol": 0.43, "LAK": 0.42}, "added_as_percent_of_the_clean": {"r²SCAN": 27, "PBEsol": 29, "LAK": 27}, "agreement": "All 3 methods with a value have it raise the resistance, by 27% to 29%.", "in_r²SCAN": {"guest's_neighbours_within_1.25_times_its_shortest_bonds_A": {"Al": [2.56, 2.56, 2.59, 2.59, 2.63, 2.63], "Sc": [2.77, 2.8]}, "widening_over_the_clean_boundary_A": 0.06, "grains'_slide_from_the_start_A": 0.12, "largest_change_in_a_distance_under_3.5_A_from_the_start_A": 0.12, "guest's_Bader_charge_e": "left out, as the program doubted its basins"}, "notes_on_the_results": {"doubts": ["In r²SCAN and PBEsol and LAK this cell or the clean one lacks the second, refined self-consistent run, so their difference is less sure."]}}], "the_boundary": {"about": "In r²SCAN, for the clean boundary in the periodic bicrystal. A bond joins unlike atoms within 3.61 Å. An atom is disturbed if its neighbours lie, as a root mean square, over a tenth of the shortest bond from their places in either grain.", "lattice_constants_A": [4.087, 4.087, 4.087], "energy_J_m2": 0.9, "excess_volume_A3_per_A2": 0.41, "repeat's_area_A2": 37.3, "the_boundary's_plane_is": "a glide plane", "disturbed_atoms_per_nm2": 26.8, "net_bonds_missing_per_nm2": 0.0, "shortest_distances_A": {"bicrystal": {"Al–Al": 2.56, "Al–Sc": 2.85, "Sc–Sc": 4.0}, "bulk": {"Al–Al": 2.89, "Al–Sc": 2.89, "Sc–Sc": 4.09}}}, "structure_at_2.68_guests_per_nm2": {"guest's_place_among_the_atoms_between_counted_from_0": 18, "repeat_in_the_plane_A": [[4.0866, 0.0, 0.0], [0.0, 9.1379, 0.0]], "lower_crystal": {"fills_the_heights_below_A": 3.421, "vectors_A": [[4.0866, 0.0, 0.0], [0.0, 9.1379, 0.0], [0.0, -3.6552, 1.8276]], "atoms_A": [["Sc", 0.0, 1.395, 4.791], ["Al", 2.043, -0.433, 5.705], ["Al", 2.043, 2.308, 6.619], ["Al", 0.0, 0.481, 7.533]]}, "atoms_between_A": [["Al", 0.0, 7.795, 3.879], ["Al", 2.043, 3.221, 3.893], ["Al", 2.043, 5.964, 4.79], ["Sc", 0.0, 1.391, 4.815], ["Al", 0.0, 4.135, 5.714], ["Al", 2.043, 8.705, 5.717], ["Sc", 0.0, 6.875, 6.592], ["Al", 2.043, 2.328, 6.633], ["Al", 2.043, 5.075, 7.543], ["Al", 0.0, 0.454, 7.641], ["Sc", 0.0, 3.27, 8.454], ["Al", 2.043, 7.843, 8.491], ["Al", 2.043, 1.377, 9.32], ["Al", 0.0, 6.044, 9.339], ["Al", 2.043, 4.107, 10.35], ["Al", 2.043, 6.778, 10.945], ["Al", 0.0, 2.225, 11.18], ["Al", 2.044, 0.354, 11.727], ["Si", 0.0, 7.87, 12.039], ["Sc", 0.0, 5.086, 12.324], ["Al", 2.044, 2.859, 12.968], ["Al", 2.044, 7.534, 13.594], ["Sc", 0.0, 0.661, 14.03], ["Al", 2.044, 5.016, 14.471], ["Al", 0.0, 6.764, 15.218], ["Al", 2.044, 2.152, 15.467], ["Al", 2.044, 8.616, 16.103], ["Sc", 0.0, 4.021, 16.198], ["Al", 0.0, 1.251, 17.051], ["Al", 2.044, 5.853, 17.107], ["Sc", 0.0, 7.665, 17.999], ["Al", 2.044, 3.117, 18.04], ["Al", 2.043, 0.364, 18.902], ["Al", 0.0, 4.928, 18.93], ["Sc", 0.0, 2.18, 19.835], ["Al", 2.044, 6.767, 19.836], ["Al", 0.0, 8.588, 20.744], ["Al", 2.043, 4.012, 20.767], ["Al", 2.043, 1.271, 21.665], ["Sc", 0.0, 5.848, 21.667], ["Al", 0.0, 3.098, 22.582], ["Al", 2.043, 7.674, 22.571]], "upper_crystal": {"fills_the_heights_above_A": 23.042, "vectors_A": [[-4.0866, 0.0, 0.0], [0.0, -9.1379, 0.0], [0.0, 3.6552, 1.8276]], "atoms_A": [["Sc", 4.087, 7.671, 18.016], ["Al", 2.043, 9.498, 18.93], ["Al", 2.043, 6.757, 19.844], ["Al", 4.087, 8.584, 20.758]]}}, "run_times": ["r²SCAN relaxation between two leads, in our DFT code (74 atoms): 8 s on one H200.", "r²SCAN relaxation of a bicrystal and its third vector, in our DFT code (168 atoms): 224 s on 32 vCPUs (Intel Xeon).", "r²SCAN relaxation of a bicrystal and its third vector, in our DFT code (168 atoms): 9 s on one H200.", "r²SCAN relaxation between two leads, in our DFT code, 2 runs (74 to 222 atoms): 88 to 101 s each on 32 vCPUs (AMD EPYC, Intel Xeon).", "r²SCAN transmission in our DFT code (318 atoms): 223 s on one H100.", "PBEsol transmission in our DFT code (318 atoms): 161 s on one H100.", "LAK transmission in our DFT code (318 atoms): 303 s on one H100.", "r²SCAN transmission in our DFT code, 2 runs (106 atoms): 721 to 943 s each on 32 vCPUs (AMD EPYC, Intel Xeon).", "PBEsol transmission in our DFT code, 2 runs (106 atoms): 257 to 1,502 s each on 32 vCPUs (AMD EPYC, Intel Xeon).", "LAK transmission in our DFT code, 2 runs (106 atoms): 768 to 1,549 s each on 32 vCPUs (AMD EPYC, Intel Xeon).", "r²SCAN relaxation of a bicrystal and its third vector, in our DFT code, 2 runs (56 atoms): 24 to 83 s each on 16 vCPUs (AMD EPYC, Intel Xeon)."]}